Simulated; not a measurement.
{"formula": "NiRh2O6", "space_group": "P-31m", "property": "relaxed structure and formation energy", "method": {"name": "r²SCAN+U (U = 2.4 eV on Ni)", "program": "dft", "known_error": "On oxides and halides with a U in our tests, it missed measured formation enthalpies by 0.03 eV per atom and volumes by 1% on average. Its competing phases and elements may have used any of our builds. Put on one zero, their energies agreed within 0.13 meV per atom in nine of ten, but about one magnetic run in fifty ended in another state."}, "notes": ["A learned potential took the relaxation's first steps, and DFT finished it. No distortion of lower symmetry was looked for, except any that an order of spins or orbitals brings, so the crystal may be unstable against one.", "The hull is built from a list of measured and predicted phases of these elements, in the same method. Most of those were relaxed by a learned potential and then loosely by DFT, which in a few left the potential's cell as it was.", "The energies of the metals with a U, and of O₂, F₂ and Cl₂, each have a shift that is fitted to measured formation enthalpies.", "The states at the Fermi level are averaged over about 0.1 eV.", "The formation energy is relative to Ni's fitted energy, fcc Rh and O₂'s fitted energy.", "Our list of phases has no other structure of this formula, so none was compared.", "The calculation leaves out spin–orbit coupling, which is strong on Rh, and can change or remove the moments, and with them the order and any gap.", "r²SCAN+U can choose the wrong magnetic order, or give one to a crystal that really has none."], "caution": "Some of these results are doubtful; see the notes after them.", "structure": {"cell": {"a": 5.029, "c": 4.248}, "sites": [["Ni", "1a", 0, 0, 0], ["Rh", "2d", "1/3", "2/3", 0.5], ["O", "6k", 0.3483, 0, 0.2521]], "relaxed_in": "r²SCAN+U (U = 2.4 eV on Ni)", "before_relaxation": {"source": "a calculated one from the Open Quantum Materials Database", "space_group": "P-31m", "cell": {"a": 4.956, "c": 4.29}, "sites": [["Ni", "1a", 0, 0, 0], ["Rh", "2d", "1/3", "2/3", 0.5], ["O", "6k", 0.3474, 0, 0.2419]]}}, "values": {"formation_energy_eV_per_atom": -0.865, "energy_above_hull_meV_per_atom": 115, "band_gap_eV": 0.0, "states_at_fermi_level_per_eV_per_atom": 0.43, "unenhanced_sommerfeld_coefficient_mJ_per_K2_per_mol_of_atoms": 1.02, "density_g_per_cm3": 6.43, "volume_Å3_per_atom": 10.34, "magnetic_order": "ferrimagnetic", "kind_of_order_is_decided_in_this_method": true, "net_moment_μB_per_formula_unit": 2.0, "dimensions_of_bonding": 3, "is_polar": false, "nearest_neighbours_Å": {"Rh–O": 1.95, "Ni–O": 2.05}, "neighbours": {"Ni": "6 O at 2.05 Å [NiO₆ octahedron, angles 85 to 95°]", "Rh": "6 O at 1.95 Å [RhO₆ octahedron, angles 84 to 94°]", "O": "2 Rh at 1.95 Å and 1 Ni at 2.05 Å"}, "shortest_distances_of_other_pairs_Å": {"Rh–Rh": 2.9, "Ni–Rh": 3.6}, "lowest_mixture_of_other_formulas": [{"formula": "RhO2", "space_group": "P4_2/mnm", "share_of_atoms": 0.667, "formation_energy_eV_per_atom": -1.055, "structure_is_from": "the Materials Project"}, {"formula": "Ni7O8", "space_group": "Fm-3m", "share_of_atoms": 0.238, "formation_energy_eV_per_atom": -1.166, "structure_is_from": "our own calculations"}, {"formula": "O2", "share_of_atoms": 0.095}], "energy_above_that_mixture_meV_per_atom": 115}, "notes_on_the_results": {"notes": ["Through its 6 O, Ni shares corners with 12 Rh. Through its 6 O, Rh shares edges with 3 Rh, and corners with 6 Ni.", "The Ni and Rh ions lie on a symmetry axis and, by a rough count from the net moment, may have their d level partly filled, and no run started from a Jahn–Teller distortion that alternates from ion to ion. So r²SCAN+U could have missed a gap that needs such a distortion, or an order of the orbitals or charges.", "Occupations of the d shells' natural orbitals, out of 1 for each spin, with U = 2.4 eV on Ni: Ni, majority 0.99 × 2, 0.98, 0.96 × 2 and minority 1.00, 0.99 × 2, 0.15 × 2.", "The electrons with a U may settle in several states, and this is the lowest that a search found in this cell.", "The crystal comes out as a metal with its U, which suits insulators: a U favours moments, and an order of charges or orbitals that would open a gap can be missed."]}, "run_times": {"relaxation_and_ground_state": ["The learned potential PET-OMat, first guess at the structure, which DFT may not use (9 atoms): 6 s on 4 vCPUs (Intel Xeon).", "r²SCAN+U single point, 9 runs (9 atoms): from 5 s (80 k-points, spin-polarised, light settings) to 21 s (392 k-points, spin-polarised, light settings) on 4 vCPUs (Intel Xeon), summing to 1.7 min.", "r²SCAN+U single point, 8 runs (spin-polarised): from 8 s (9 atoms, 1,200 k-points) to 44 s (18 atoms, 192 k-points, light settings) on 16 vCPUs, summing to 2.7 min.", "r²SCAN+U search for the lowest filling of the orbitals, 2 runs (9 atoms, 36 k-points, spin-polarised, light settings): 13 to 37 s each on 4 vCPUs (Intel Xeon).", "r²SCAN+U relaxation, 3 runs (spin-polarised): from 10 s (9 atoms, 576 k-points, 6 steps) to 73 s (18 atoms, 245 k-points, 7 steps) on 16 vCPUs, summing to 1.8 min.", "r²SCAN+U single point (9 atoms, 324 k-points, spin-polarised, light settings): 58 s on 4 vCPUs (Intel Xeon).", "r²SCAN+U single point with band energies, 3 runs (9 atoms, 1,200 k-points, spin-polarised): from 12 s (bands at 37 k-points) to 18 s (bands at 301 k-points) on 16 vCPUs (Intel Xeon), summing to 42 s.", "Together these used 98 vCPU-minutes."]}}